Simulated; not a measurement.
{"formula": "HfZr2Sn", "space_group": "P4/mmm", "property": "plasma frequency and Fermi velocity", "method": {"name": "r²SCAN", "program": "The DFT code and BoltzTraP2 26.3.1", "known_error": "In our tests on 28 metals, its plasma frequencies missed the measured ones by 13% in the median and were mostly too high, most of all in the magnets Fe and FeSn, at 1.7 and 2.6 times the measured."}, "notes": ["BoltzTraP2 interpolated the bands from 540 irreducible k-points. The sums over the Fermi surface are at 300 K, without spin–orbit coupling. The plasma frequency is Drude's, unscreened. All electrons are taken to have one mean free path λ, which isn't calculated. Correlations that make electrons heavier are left out."], "values": {"plasma_frequency_eV": 3.74, "rms_fermi_velocity_1e5_m_per_s": 3.62, "resistivity_times_mean_free_path_1e-16_ohm_m2": 13.7, "lowest_plasma_frequency_eV": 3.69, "highest_plasma_frequency_eV": 3.84, "resistivity_times_mean_free_path_along_best_axis_1e-16_ohm_m2": 13.1, "resistivity_times_mean_free_path_along_worst_axis_1e-16_ohm_m2": 14.0}, "structure": {"cell": {"a": 4.422, "c": 4.508}, "sites": [["Hf", "1a", 0, 0, 0], ["Zr", "2e", 0, 0.5, 0.5], ["Sn", "1c", 0.5, 0.5, 0]], "relaxed_in": "r²SCAN", "starting_structure": "a calculated one from the Alexandria database"}, "ground_state": {"method": "r²SCAN", "program": "dft", "energy_above_hull_meV_per_atom": 79, "magnetic_order": "none"}, "notes_on_the_results": {"notes": ["The plasma frequency is 3.69 eV in the ab plane and 3.84 along c, with a root mean square of 3.74. On their own k-mesh, these sums have 0.90 states per eV and atom at the Fermi level.", "The resistivity times λ is 14.0 × 10⁻¹⁶ Ω m² in the ab plane and 13.1 along c, with a harmonic mean of 13.7."]}, "run_times": {"this_property": ["r²SCAN single point with band energies, 5 runs (4 atoms, 490 k-points): from 8 s (bands at 90 k-points) to 24 s (bands at 540 k-points) on 4 vCPUs (AMD EPYC), summing to 69 s.", "BoltzTraP2, band interpolation and Boltzmann transport, 3 runs (4 atoms, 4 bands): from 4 s (90 irreducible k-points) to 7 s (540 irreducible k-points) on 4 vCPUs (AMD EPYC), summing to 15 s.", "Together these used 5.6 vCPU-minutes."]}}